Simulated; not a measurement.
{"formula": "Al8C3N4", "space_group": "R-3m", "property": "shifts of the vibrations at Γ with pressure", "method": {"name": "harmonic modes at Γ, from force constants by perturbation theory in r²SCAN, in cells with 2% less and more volume, with the shape and atoms relaxed", "program": "The DFT code, with our own scripts for the modes and their slopes", "known_error": "In our only test on a metal, Sb, the slope was nearly twice the measured one, while in 14 insulators without moments, half of 62 measured slopes, all under 10 cm⁻¹ per GPa, were met within 0.4."}, "notes": ["A Grüneisen parameter is −d ln ν/d ln V, and a slope is that times the frequency over the bulk modulus, both at zero pressure and 0 K.", "In our tests, two codes' Grüneisen parameters differed by up to 0.15 for lines above 170 cm⁻¹, and mostly by up to 0.4 for those from 90 to 150, and none under 90 was compared. For a line near 90 cm⁻¹ that pressure softens fast, they were −5.9 and −4.4.", "In our tests on 20 non-magnetic metals in r²SCAN, 1.5 times the k-points along each axis changed the highest line's Grüneisen parameter by 3% or less in 18, and by 10 and 14% in the other two.", "The k-points can move a metal's low modes far: in our tests a denser mesh raised one by half in one metal, and made a large imaginary one real in another."], "caution": "Some of these results are doubtful; see the notes after them.", "values": {"highest_mode_slope_cm-1_per_GPa": 4.7, "highest_mode_gruneisen_parameter": 1.0, "least_gruneisen_parameter_of_modes_from_50_cm-1": -0.16, "modes": [{"frequency_cm-1": 96, "symmetry": "Eu", "allowed_in": "infrared", "gruneisen_parameter": 0.0, "slope_cm-1_per_GPa": 0.0, "kinetic_energy_and_motion": "Al 74%, C 20%"}, {"frequency_cm-1": 109, "symmetry": "Eg", "allowed_in": "Raman", "gruneisen_parameter": 0.1, "slope_cm-1_per_GPa": 0.1, "kinetic_energy_and_motion": "Al 67%, N 32%"}, {"frequency_cm-1": 171, "symmetry": "Eu", "allowed_in": "infrared", "gruneisen_parameter": -0.1, "slope_cm-1_per_GPa": -0.1, "kinetic_energy_and_motion": "Al 74%"}, {"frequency_cm-1": 181, "symmetry": "A2u", "allowed_in": "infrared", "gruneisen_parameter": 0.6, "slope_cm-1_per_GPa": 0.6, "kinetic_energy_and_motion": "Al 80%"}, {"frequency_cm-1": 196, "symmetry": "Eg", "allowed_in": "Raman", "gruneisen_parameter": 0.01, "slope_cm-1_per_GPa": 0.0, "kinetic_energy_and_motion": "Al 72%, N 27%"}, {"frequency_cm-1": 198, "symmetry": "A1g", "allowed_in": "Raman", "gruneisen_parameter": 1.54, "slope_cm-1_per_GPa": 1.6, "kinetic_energy_and_motion": "Al 73%, N 22%"}, {"frequency_cm-1": 216, "symmetry": "Eu", "allowed_in": "infrared", "gruneisen_parameter": -0.16, "slope_cm-1_per_GPa": -0.2, "kinetic_energy_and_motion": "Al 74%, N 23%"}, {"frequency_cm-1": 286, "symmetry": "Eg", "allowed_in": "Raman", "gruneisen_parameter": 0.89, "slope_cm-1_per_GPa": 1.4, "kinetic_energy_and_motion": "Al 72%, C 27%"}, {"frequency_cm-1": 314, "symmetry": "Eg", "allowed_in": "Raman", "gruneisen_parameter": 1.47, "slope_cm-1_per_GPa": 2.5, "kinetic_energy_and_motion": "Al 100%"}, {"frequency_cm-1": 323, "symmetry": "A2u", "allowed_in": "infrared", "gruneisen_parameter": 0.62, "slope_cm-1_per_GPa": 1.1, "kinetic_energy_and_motion": "Al 78%"}, {"frequency_cm-1": 355, "symmetry": "A1g", "allowed_in": "Raman", "gruneisen_parameter": 1.59, "slope_cm-1_per_GPa": 3.1, "kinetic_energy_and_motion": "Al 87%"}, {"frequency_cm-1": 441, "symmetry": "A1g", "allowed_in": "Raman", "gruneisen_parameter": 0.83, "slope_cm-1_per_GPa": 2.0, "kinetic_energy_and_motion": "Al 81%, N 16%"}, {"frequency_cm-1": 483, "symmetry": "A2u", "allowed_in": "infrared", "gruneisen_parameter": 0.75, "slope_cm-1_per_GPa": 2.0, "kinetic_energy_and_motion": "Al 68%, C 28%"}, {"frequency_cm-1": 511, "symmetry": "Eu", "allowed_in": "infrared", "gruneisen_parameter": 1.99, "slope_cm-1_per_GPa": 5.5, "kinetic_energy_and_motion": "N 70%, Al 29%; stretches Al–N"}, {"frequency_cm-1": 512, "symmetry": "Eg", "allowed_in": "Raman", "gruneisen_parameter": 1.98, "slope_cm-1_per_GPa": 5.5, "kinetic_energy_and_motion": "N 71%, Al 29%; stretches Al–N"}, {"frequency_cm-1": 522, "symmetry": "Eu", "allowed_in": "infrared", "gruneisen_parameter": 1.91, "slope_cm-1_per_GPa": 5.4, "kinetic_energy_and_motion": "N 65%, Al 32%; stretches Al–N"}, {"frequency_cm-1": 523, "symmetry": "Eg", "allowed_in": "Raman", "gruneisen_parameter": 1.89, "slope_cm-1_per_GPa": 5.4, "kinetic_energy_and_motion": "N 68%, Al 32%; stretches Al–N"}, {"frequency_cm-1": 552, "symmetry": "Eu", "allowed_in": "infrared", "gruneisen_parameter": 2.15, "slope_cm-1_per_GPa": 6.5, "kinetic_energy_and_motion": "C 80%, Al 16%; stretches Al–C"}, {"frequency_cm-1": 565, "symmetry": "A1g", "allowed_in": "Raman", "gruneisen_parameter": 0.76, "slope_cm-1_per_GPa": 2.3, "kinetic_energy_and_motion": "Al 83%"}, {"frequency_cm-1": 628, "symmetry": "A2u", "allowed_in": "infrared", "gruneisen_parameter": 1.06, "slope_cm-1_per_GPa": 3.6, "kinetic_energy_and_motion": "C 58%, Al 30%; stretches Al–C"}, {"frequency_cm-1": 692, "symmetry": "A2u", "allowed_in": "infrared", "gruneisen_parameter": 1.17, "slope_cm-1_per_GPa": 4.4, "kinetic_energy_and_motion": "C 49%, N 30%, Al 21%; stretches Al–C"}, {"frequency_cm-1": 762, "symmetry": "A1g", "allowed_in": "Raman", "gruneisen_parameter": 1.12, "slope_cm-1_per_GPa": 4.6, "kinetic_energy_and_motion": "N 52%, Al 29%, C 19%; stretches Al–N"}, {"frequency_cm-1": 804, "symmetry": "A2u", "allowed_in": "infrared", "gruneisen_parameter": 0.97, "slope_cm-1_per_GPa": 4.2, "kinetic_energy_and_motion": "N 52%, Al 28%, C 20%; stretches Al–N"}, {"frequency_cm-1": 816, "symmetry": "Eg", "allowed_in": "Raman", "gruneisen_parameter": 1.37, "slope_cm-1_per_GPa": 6.1, "kinetic_energy_and_motion": "C 72%, Al 28%; stretches Al–C"}, {"frequency_cm-1": 816, "symmetry": "A1g", "allowed_in": "Raman", "gruneisen_parameter": 1.04, "slope_cm-1_per_GPa": 4.6, "kinetic_energy_and_motion": "N 42%, C 39%, Al 19%; stretches Al–N and Al–C"}, {"frequency_cm-1": 827, "symmetry": "Eu", "allowed_in": "infrared", "gruneisen_parameter": 1.28, "slope_cm-1_per_GPa": 5.8, "kinetic_energy_and_motion": "C 71%, Al 29%; stretches Al–C"}, {"frequency_cm-1": 847, "symmetry": "A2u", "allowed_in": "infrared", "gruneisen_parameter": 0.97, "slope_cm-1_per_GPa": 4.5, "kinetic_energy_and_motion": "N 64%, Al 26%; stretches Al–N"}, {"frequency_cm-1": 865, "symmetry": "A1g", "allowed_in": "Raman", "gruneisen_parameter": 1.0, "slope_cm-1_per_GPa": 4.7, "kinetic_energy_and_motion": "N 46%, Al 29%, C 25%; stretches Al–N and Al–C"}], "bulk_modulus_GPa": 184, "percent_change_of_axes_for_1_percent_of_volume": {"a": 0.34, "c": 0.33}}, "structure": {"cell": {"a": 3.213, "c": 55.348}, "sites": [["Al", "6c", 0, 0, 0.0627], ["Al", "6c", 0, 0, 0.1501], ["Al", "6c", 0, 0, 0.2252], ["Al", "6c", 0, 0, 0.3158], ["C", "3a", 0, 0, 0], ["C", "6c", 0, 0, 0.1901], ["N", "6c", 0, 0, 0.0958], ["N", "6c", 0, 0, 0.2826]], "relaxed_in": "r²SCAN", "starting_structure": "a measured one from the Crystallography Open Database"}, "ground_state": {"method": "r²SCAN", "program": "dft", "energy_above_hull_meV_per_atom": 116, "magnetic_order": "none"}, "notes_on_the_results": {"notes": ["If it's really a metal, free electrons largely hide the infrared lines.", "A separate calculation of its harmonic spectrum, by frozen waves, found no imaginary mode at its own wavevectors."]}, "run_times": {"this_property": ["r²SCAN relaxation in a fixed cell, 5 runs (15 atoms, 625 k-points): from 7 s (3 steps) to 12 s (4 steps) on 16 vCPUs (AMD EPYC), summing to 49 s.", "r²SCAN DFPT Γ-point phonons with their ground state, 3 runs (15 atoms, 625 k-points): 21 to 27 min each on 16 vCPUs (AMD EPYC), summing to 70 min.", "Together these used 19 vCPU-hours."]}}